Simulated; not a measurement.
{"what": "The passage of one Al atom through monolayer 1H-TaS₂ with one S vacancy in the upper face.", "series": ["Metals through monolayer 1H-TaS₂ with one S vacancy in the upper face (the metal changes)", "Al through openings in monolayer 1H-TaS₂ (the opening changes)", "Al through sheets with one chalcogen vacancy in the upper face (the sheet changes)"], "method": "Plane-wave PAW DFT in our DFT code, with a smooth cutoff about 330 eV, Gaussian smearing of 0.1 eV, a dipole correction and a search for lower electronic states at each minimum and top. Structures, and every value that names no other method, are from rev-vdW-DF2 on a shifted 2×2 k-mesh, at its own lattice constant. The values of r²SCAN+rVV10, RPBE are single points at those structures, and not their own minima or saddles. RPBE has no dispersion. In our tests r²SCAN+rVV10 made cells of this sheet magnetic with no guest, which is probably false and makes that method's values noisy. Each value under energies includes the change that rev-vdW-DF2 gave on a shifted 4×4 k-mesh. The periodic cell is neutral, with one guest, and the sheet free-standing, with no substrate, metal film or field. Energies are static, with no zero-point or thermal terms, and with collinear spin and no spin–orbit coupling.", "search": "The learned potential PET-MAD-S 1.6 proposed the structures: it dropped the atom on up to ten spots of each face (or of one, where they're alike) and put it at 16 random places in the sheet, all within 2.5 Å of the defect's middle, and relaxed 14 ways through, of which 3 had their minima relaxed in DFT. The minima and tops given here were then relaxed in rev-vdW-DF2, with every atom free and the cell fixed, the tops by a climbing elastic band. The atom was also dropped into the widest channel in rev-vdW-DF2 itself. The path is the lowest over all those hops, which may be joined through copies by symmetry. Hops that looked far lower than the highest weren't climbed. No path was tried on which the atom stays behind in place of one of the sheet's, so a lower route may exist.", "lab_check": "The barriers are unchecked, as we found no measured one for a metal's passage through a known opening. Against related measurements, mostly on supported sheets or bulk crystals, r²SCAN+rVV10 missed two of our marks. Taking a top under the free atom's energy plus 0.3 eV as passable, it gave 4 of 5 reported outcomes (3 of them inferred with DFT's help), but not the only one that was blocked, Au at bilayer silica. For K on graphene it gave a binding 46% (0.46 eV) stronger, and a height just over 7% lower, than those on graphite, against marks of 25% and 7%. It met our marks on 6 bond lengths in graphene's holes (1.2% off on average; 4 are EXAFS fits of N-doped carbon powders) and on adatoms' sites and magnetism (5 of 6 right, but not Co's site).", "known_errors": "The search can miss a lower path or minimum. A second one, with other random starts and twice the effort, moved 5 of 58 random cases' barriers by over 0.1 eV: one down by 0.4 eV (53%), and four up by 8 to 14%. Another learned potential led DFT to a barrier over 0.1 eV lower in 2 of 27 (by 4 to 5%), and to such a deeper minimum in 1 of 28 (by 7% of its binding). Cells about twice as large moved 10 barriers by 0.05 eV on average (1.5% of their mean, but 45% of the smallest), and their binding energies by up to 7%, though the cases that depend most on the k-mesh weren't among them. In 4 cases VASP, on the same structures, differed by up to 0.02 eV in the barrier (at most 8%) and up to 0.13 eV in the binding energy (29% of that one).", "definitions": "A minimum counts if the guest has pulled none of the sheet's atoms from its place and lies within 3.3 Å of the defect's axis, or else only where no other was found. A landing is the lowest such one that an atom dropped from that side relaxed into, which can lie within the sheet, or at which the proposed paths stopped at over 2.1 Å from the middle on that side, if the way from there has the same top. A barrier is the path's top over that landing, so it leaves out the energy to get away again afterwards. The binding energy is the free atom's and the empty sheet's, less that of the deepest minimum that counts, which needn't lie on the path. A height is over the sheet's middle plane, as that lies about the atom. The solid metal is fcc Al.", "empty_sheet": {"cell": "Ta16S31", "unstrained_lattice_constant_A": 3.325, "faces_are_alike": false, "widest_straight_channel_radius_to_the_nuclei_A": 1.9, "cell_moment_muB": {"rev-vdW-DF2": 0.0, "r²SCAN+rVV10": 0.07, "RPBE": 0.0}, "work_function_of_the_upper_face_eV": 5.92, "about": "This is the lowest form that was found from starts near the plain cut. One whose atoms have hopped to other sites could be lower.", "largest_move_as_the_opening_relaxed_A": 0.66}, "free_atom_moment_muB": {"rev-vdW-DF2": 1.0, "r²SCAN+rVV10": 1.0, "RPBE": 1.0}, "energies": {"barrier_from_above_eV": {"rev-vdW-DF2": 2.99, "r²SCAN+rVV10": 3.01, "RPBE": 2.98}, "barrier_from_below_eV": {"rev-vdW-DF2": 2.74, "r²SCAN+rVV10": 2.59, "RPBE": 2.7}, "binding_energy_eV": {"rev-vdW-DF2": 3.28, "r²SCAN+rVV10": 3.47, "RPBE": 2.86}, "top_over_the_free_atom_eV": {"rev-vdW-DF2": -0.29, "r²SCAN+rVV10": -0.46, "RPBE": 0.12}, "deepest_minimum_over_the_solid_metal_eV": {"rev-vdW-DF2": 0.06}, "top_over_the_solid_metal_eV": {"rev-vdW-DF2": 3.05}, "deepest_minimum_over_an_adatom_on_the_perfect_sheet_eV": {"rev-vdW-DF2": 0.15, "r²SCAN+rVV10": -0.07, "RPBE": 0.05}, "top_over_an_adatom_on_the_perfect_sheet_eV": {"rev-vdW-DF2": 3.14, "r²SCAN+rVV10": 2.94, "RPBE": 3.03}}, "agreement": {"barrier_from_above": "The 3 functionals span 0.03 eV (1% of rev-vdW-DF2's value), and agree on the sign.", "binding_energy": "The 3 functionals span 0.61 eV (19% of rev-vdW-DF2's value), and agree on the sign.", "top_over_the_free_atom": "The 3 functionals span 0.58 eV (200% of rev-vdW-DF2's value), and differ in sign."}, "rates": {"about": "log₁₀ of the passages a second of an atom at the upper landing, by Arrhenius's law with an assumed, and not calculated, attempt frequency of 10¹³ per second. It leaves out getting away on the far side, and the atom's leaving by easier ways.", "at_100_C": {"rev-vdW-DF2": -27.4, "r²SCAN+rVV10": -27.7, "RPBE": -27.2, "spread_in_decades": 0.4}, "at_400_C": {"rev-vdW-DF2": -9.4, "r²SCAN+rVV10": -9.5, "RPBE": -9.3, "spread_in_decades": 0.2}}, "landing_from_above": {"height_A": 1.98, "nearest_neighbours_A": {"S": [2.31, 2.31], "Ta": [2.71, 2.71]}, "guest_hirshfeld_moment_muB": 0.0, "guest_bader_charge_e": 1.04, "largest_move_of_a_sheet_atom_A": 0.52, "cell_moment_muB": {"rev-vdW-DF2": 0.0, "r²SCAN+rVV10": 0.94, "RPBE": 0.0}, "work_function_of_the_upper_face_eV": 5.6}, "landing_from_below": {"height_A": -3.17, "nearest_neighbours_A": {"S": [2.51, 2.51, 2.55], "Ta": [3.2]}, "guest_hirshfeld_moment_muB": 0.0, "guest_bader_charge_e": 1.08, "largest_move_of_a_sheet_atom_A": 0.17, "cell_moment_muB": {"rev-vdW-DF2": 0.0, "r²SCAN+rVV10": 0.95, "RPBE": 0.0}, "work_function_of_the_upper_face_eV": 5.91}, "top_of_the_path": {"height_A": -1.05, "nearest_neighbours_A": {"S": [2.28, 2.29, 2.31], "Ta": [2.64, 2.83, 3.0]}, "guest_hirshfeld_moment_muB": 0.0, "guest_bader_charge_e": 1.95, "sheet_bonds_opened": ["S–Ta from 2.38 to 3.38 Å", "S–Ta from 2.49 to 4.26 Å"], "sheet_bonds_made": ["S–Ta from 3.89 to 2.47 Å"], "largest_move_of_a_sheet_atom_A": 1.36, "cell_moment_muB": {"rev-vdW-DF2": 0.0, "r²SCAN+rVV10": 0.41, "RPBE": 0.0}, "work_function_of_the_upper_face_eV": 5.65, "energy_of_bending_the_sheet_alone_eV": 3.5}, "path": {"about": "From above to below, in rev-vdW-DF2, without the finer mesh. Energies count from the landing from above, and the images' include the smearing's entropy.", "steps": [{"minimum_eV": 0.0, "height_A": 1.98, "nearest_neighbours_A": {"S": [2.31, 2.31], "Ta": [2.71, 2.71]}}, {"hop": "climbed", "top_eV": 2.06, "images_height_A": [1.98, 2.04, 1.86, 1.7, 1.64, 1.27, 0.82, 1.05, 1.03], "images_eV": [0.02, 0.34, 0.6, 1.19, 1.63, 1.86, 1.95, 2.07, 2.04], "images_cell_moment_muB": [0, 0, 0, 0, 0, 0, 0, 0, 0]}, {"minimum_eV": 2.03, "height_A": 1.03, "nearest_neighbours_A": {"S": [2.16, 2.2, 2.26, 2.41], "Ta": [2.8, 3.1]}}, {"hop": "climbed", "top_eV": 3.04, "images_height_A": [1.03, 0.44, 0.0, -0.57, -1.05, -1.94, -3.02, -3.07, -3.09], "images_eV": [2.04, 2.37, 2.94, 2.96, 3.04, 2.34, 1.86, 1.29, 0.37], "images_cell_moment_muB": [0, 0, 0, 0, 0, 0, 0, 0, 0]}, {"minimum_eV": 0.36, "height_A": -3.09, "nearest_neighbours_A": {"S": [2.51, 2.51, 2.58]}}, {"hop": "climbed", "top_eV": 2.01, "images_height_A": [-3.09, -3.09, -3.04, -3.02, -3.1, -3.27, -3.31, -3.17], "images_eV": [0.37, 0.71, 1.71, 1.84, 1.92, 2.0, 1.1, 0.27], "images_cell_moment_muB": [0, 0, 0, 0, 0, 0, 0, 0]}, {"minimum_eV": 0.26, "height_A": -3.17, "nearest_neighbours_A": {"S": [2.51, 2.51, 2.55], "Ta": [3.2]}}], "crosses_this_far_from_the_axis_A": 1.6, "higher_paths_tops_eV": [3.32]}, "structures": {"about": "Cartesian positions in Å, from rev-vdW-DF2, of the guest and of 24 of the sheet's atoms about its way.", "cell": [[13.302, 0.0, 0.0], [-6.651, 11.52, 0.0], [0.0, 0.0, 17.0]], "empty": ["Ta -1.92 1.11 -0.05", "S 0.00 0.00 -0.91", "Ta -3.37 3.79 0.00", "S -1.64 2.89 1.57", "S -1.68 2.93 -1.62", "Ta 0.00 -2.22 -0.06", "S 1.67 -2.86 1.57", "S 1.70 -2.92 -1.63", "Ta 1.93 1.11 -0.06", "S 3.31 -0.02 1.57", "S 3.38 -0.01 -1.63", "Ta 0.00 3.83 -0.02", "S 1.64 2.88 1.57", "S 1.68 2.93 -1.63", "Ta 3.33 -1.92 -0.02", "S -4.97 -2.87 1.56", "S -4.98 -2.88 -1.57", "Ta -4.97 1.02 0.00", "S -3.32 -0.02 1.57", "S -3.37 -0.01 -1.62", "Ta -1.61 -4.81 0.00", "Ta -3.32 -1.92 -0.02", "S -1.67 -2.86 1.57", "S -1.70 -2.92 -1.63"], "landing_from_above": ["Al -1.21 -0.70 2.01", "Ta -1.74 0.96 -0.07", "S 0.05 0.03 -1.42", "Ta -3.32 3.79 0.00", "S -1.62 2.83 1.54", "S -1.65 2.88 -1.61", "Ta -0.04 -1.98 -0.07", "S 1.64 -2.82 1.54", "S 1.66 -2.87 -1.61", "Ta 1.84 1.06 -0.14", "S 3.27 0.01 1.53", "S 3.39 0.00 -1.66", "Ta 0.01 3.81 -0.03", "S 1.64 2.83 1.53", "S 1.69 2.94 -1.66", "Ta 3.31 -1.90 -0.03", "S -5.00 -2.88 1.59", "S -4.96 -2.86 -1.54", "Ta -4.97 0.99 0.03", "S -3.39 -0.02 1.71", "S -3.35 -0.02 -1.55", "Ta -1.63 -4.80 0.03", "Ta -3.33 -1.92 0.05", "S -1.71 -2.93 1.71", "S -1.69 -2.89 -1.55"], "landing_from_below": ["Al -1.45 0.83 -3.04", "Ta -1.88 1.09 0.12", "S -0.03 0.02 -1.08", "Ta -3.34 3.79 0.01", "S -1.64 2.91 1.63", "S -1.67 2.87 -1.59", "Ta 0.01 -2.17 -0.05", "S 1.67 -2.86 1.57", "S 1.68 -2.90 -1.63", "Ta 1.88 1.08 -0.05", "S 3.31 -0.02 1.56", "S 3.36 -0.01 -1.63", "Ta 0.01 3.83 -0.01", "S 1.64 2.87 1.57", "S 1.66 2.91 -1.63", "Ta 3.32 -1.92 -0.03", "S -4.97 -2.88 1.56", "S -4.97 -2.87 -1.58", "Ta -4.95 1.00 0.01", "S -3.34 -0.04 1.63", "S -3.32 0.01 -1.59", "Ta -1.61 -4.78 -0.02", "Ta -3.31 -1.92 -0.01", "S -1.67 -2.85 1.57", "S -1.69 -2.90 -1.63"], "top_of_the_path": ["Al -1.58 -0.48 -1.29", "Ta -2.49 1.97 -0.93", "S 0.00 0.05 0.30", "Ta -3.68 4.01 0.63", "S -1.60 2.94 1.08", "S -1.02 2.76 -2.46", "Ta 0.06 -2.31 0.43", "S 1.79 -2.85 1.87", "S 1.61 -2.89 -1.37", "Ta 2.06 1.13 -0.26", "S 3.30 0.03 1.53", "S 3.42 -0.14 -1.71", "Ta 0.15 3.85 -0.38", "S 1.65 2.88 1.36", "S 1.91 2.92 -1.85", "Ta 3.38 -1.95 0.06", "S -5.07 -2.97 1.56", "S -5.06 -2.97 -1.67", "Ta -5.14 0.78 -0.01", "S -2.94 0.15 0.95", "S -3.72 -0.10 -1.99", "Ta -1.63 -4.78 0.06", "Ta -3.60 -2.01 -0.04", "S -1.85 -2.89 1.70", "S -1.64 -2.74 -1.55"]}, "run_times": ["relaxation with rev-vdW-DF2 in our DFT code (3 atoms): 9 s on 8 vCPUs (AMD EPYC).", "starting structures, relaxed by the learned potential PET-MAD-S 1.6 (47 atoms): 53 s on 4 vCPUs (AMD EPYC).", "rev-vdW-DF2 relaxations in our DFT code, with searches for lower electronic states, 30 runs (47 to 48 atoms): 70 to 219 s each on 16 vCPUs (AMD EPYC, Intel Xeon).", "a search for resting places and paths, by the learned potential PET-MAD-S 1.6 (48 atoms): 750 s on 8 vCPUs (AMD EPYC).", "rev-vdW-DF2 climbing elastic band in our DFT code, with a search for lower electronic states at its top, 6 runs (48 atoms): 332 to 698 s each on 16 vCPUs (AMD EPYC, Intel Xeon).", "single points in our DFT code, with searches for lower electronic states, by rev-vdW-DF2, r²SCAN+rVV10, RPBE, 5 runs (1 to 48 atoms): 67 to 2,126 s each on 16 vCPUs (AMD EPYC, Intel Xeon).", "single points in our DFT code, with searches for lower electronic states, by rev-vdW-DF2 (47 atoms): 87 s on 16 vCPUs (AMD EPYC).", "rev-vdW-DF2 relaxation of the solid metal in our DFT code (1 atoms): 9 s on 8 vCPUs (AMD EPYC)."]}